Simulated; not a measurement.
{"formula": "RbCoUS3", "space_group": "Cmcm", "property": "electric field gradients and quadrupole couplings", "method": {"name": "r²SCAN", "program": "dft", "known_error": "In our tests on 74 crystals, none a known magnet or with a U, 83 quadrupole couplings lay typically 10% from the measured ones, but small ones can be far off, and in four salts with nearly degenerate d orbitals Fe's Mössbauer splittings were mostly 1.6 to 3 times too large."}, "notes": ["The gradients are for atoms at rest. Vzz is the tensor's principal value of largest size. A coupling is the size of eQVzz/h, for the isotope's tabulated quadrupole moment Q (Stone, IAEA, INDC(NDS)-0833, 2021). A site's number counts its element's sites in the structure's order.", "Spin–orbit coupling is left out, which can move the gradients at and beside U. In our tests it moved some heavy elements' by next to nothing, and Bi's in Bi₂Se₃ by over half.", "The gradients are those of the magnetic state, whose order, uneven filling of the orbitals or slight distortion can give a site a gradient or an asymmetry that the structure's symmetry forbids. Where it makes a site's atoms differ, the largest is given. An NQR line leaves out the hyperfine field of that order, which would split it.", "The remaining notes are on the crystal's structure and ground state.", "A partly filled 5f shell has several states in r²SCAN, and a calculation can end in one that is up to 0.1 eV per atom above the lowest, with another gap and another ranking of the magnetic orders.", "The ground state's moments on uranium are the spins alone, without the orbital moments that spin–orbit coupling brings. The real moments on uranium, and their order, may be quite different, or they may vanish.", "r²SCAN puts the filled 5f levels of uranium too high and the empty ones too low, which can close a gap, and then makes its magnetic order unreliable.", "Without a U, r²SCAN can turn an insulating sulfide or selenide with moments into a metal, as r²SCAN did GaV₄S₈ in our tests, though most such metals had no gap in HSE06 either.", "r²SCAN can give a metal moments that are too large, or that the real one lacks, and can choose the wrong order."], "caution": "Some of these results are doubtful; see the notes after them.", "structure": {"cell": {"a": 3.944, "b": 14.72, "c": 10.37}, "sites": [["Rb", "4c", 0, 0.2642, 0.25], ["Co", "4c", 0, 0.5408, 0.25], ["U", "4a", 0, 0, 0], ["S", "4c", 0, 0.9472, 0.25], ["S", "8f", 0, 0.3796, 0.5624]], "relaxed_in": "r²SCAN", "starting_structure": "a calculated one from the Alexandria database"}, "values": {"sites": {"Rb": {"Vzz_1e21_V_per_m2": 2.83, "asymmetry": 0.82, "isotope": "87Rb", "quadrupole_coupling_size_MHz": 9.12, "highest_NQR_line_MHz": 5.05}, "Co": {"Vzz_1e21_V_per_m2": 4.49, "asymmetry": 0.06, "Vzz_axis": "along a", "isotope": "59Co", "quadrupole_coupling_size_MHz": 45.6, "highest_NQR_line_MHz": 9.78}, "U": {"Vzz_1e21_V_per_m2": null}, "S1": {"Vzz_1e21_V_per_m2": 4.01, "asymmetry": 0.52, "isotope": "33S", "quadrupole_coupling_size_MHz": 6.73, "highest_NQR_line_MHz": 3.51}, "S2": {"Vzz_1e21_V_per_m2": 4.27, "asymmetry": 0.09, "isotope": "33S", "quadrupole_coupling_size_MHz": 7.17, "highest_NQR_line_MHz": 3.59}}}, "ground_state": {"method": "r²SCAN", "program": "dft", "energy_above_hull_meV_per_atom": null, "magnetic_order": "ferrimagnetic", "kind_of_order_is_decided_in_this_method": false}, "notes_on_the_results": {"notes": ["In 10²¹ V/m², Vzz comes out as +12.0 (asymmetry 0.25) at U. That isn't given as a value, since the f shell may be partly filled, and this calculation can't be relied on for which of its orbitals are filled.", "By Löwdin's projections, Co's d orbitals hold 7.67 electrons, and dxy + dx²−y² − (dxz + dyz)/2 − dz² is +0.09, with z along the axis of Vzz. These counts move charge from anions to cations, so they compare only between sites with like neighbours, and to about 0.03 electron. A positive imbalance makes Vzz more positive, but uneven p orbitals, which aren't counted, often outweigh it.", "At Rb, S1 and S2, a coarser mesh of k-points may change the gradient by up to a quarter, or by 0.04 × 10²¹ V/m² where it is small.", "Where the asymmetry is near 1, Vzz's sign and axis say little.", "The remaining notes are on the crystal's structure and ground state.", "The d and f electrons can settle in several states here, and a plain start needn't reach the lowest. So after a first relaxation and search of the magnetic orders, the DFT code searched for it, on coarse settings and with no symmetry imposed. The r²SCAN structure and order were then found again, starting from that search's orbitals. A lower state may still exist, as in a larger cell. The crystal isn't compared with competing phases, since their orbitals weren't searched in that way. The ground state wasn't run with spin–orbit coupling, since such a run can't be started from chosen orbitals here."]}, "run_times": {"this_property": ["r²SCAN single point with electric field gradients, 2 runs (12 atoms, spin-polarised): 3.1 min (320 k-points) and 9.6 min (648 k-points) on 4 vCPUs (Intel Xeon).", "r²SCAN single point (12 atoms, 320 k-points, spin-polarised): 4.6 min on 4 vCPUs (Intel Xeon).", "Together these used 69 vCPU-minutes."]}}